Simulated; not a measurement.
{"formula": "Y4C7", "space_group": "P2_1/c", "property": "band gap under pressure", "method": {"name": "r²SCAN, from cells of slightly less and more volume with the shape and atoms relaxed, at 0 K", "program": "dft", "known_error": "In our tests of r²SCAN on nine mostly stiff crystals without moments, the gap's dE/d ln V was on average 1.0 eV from the measured one and its dE/dP 7 meV per GPa, though a soft crystal's error per GPa can be many times that."}, "notes": ["The remaining notes are on the crystal's structure and ground state.", "In an intermetallic compound, boride, carbide or silicide of a transition metal, the gap in r²SCAN can be too wide as well as too narrow."], "structure": {"cell": {"a": 3.708, "b": 12.607, "c": 13.778, "beta": 98.74}, "sites": [["Y", "4e", 0.1247, 0.0392, 0.3817], ["Y", "4e", 0.1326, 0.1959, 0.7896], ["Y", "4e", 0.2642, 0.7373, 0.4924], ["Y", "4e", 0.3008, 0.015, 0.1077], ["C", "4e", 0.1674, 0.6405, 0.3243], ["C", "4e", 0.2084, 0.1169, 0.95], ["C", "4e", 0.2456, 0.1101, 0.5484], ["C", "4e", 0.3033, 0.6515, 0.243], ["C", "4e", 0.3749, 0.671, 0.1521], ["C", "4e", 0.4099, 0.5837, 0.7714], ["C", "4e", 0.4147, 0.1043, 0.6396]], "relaxed_in": "r²SCAN", "starting_structure": "a calculated one from the Materials Project"}, "values": {"gap_slope_with_pressure_meV_per_GPa": -11.7, "gap_slope_with_log_volume_eV": 1.38, "least_direct_gap_slope_with_log_volume_eV": 1.42, "hydrostatic_bulk_modulus_GPa": 117}, "ground_state": {"method": "r²SCAN", "program": "dft", "energy_above_hull_meV_per_atom": 0, "band_gap_eV": 0.84, "magnetic_order": "none"}, "notes_on_the_results": {"notes": ["With 2% less and more volume (steps of 0.02 in ln V), and the shape and atoms relaxed, the pressure changes by +2.44 and −2.25 GPa, which is a bulk modulus of 117 GPa. Each 1% of volume changes a by 0.37%, b by 0.37% and c by 0.25%, and the angles too.", "The r²SCAN gap changes by −29 meV when squeezed and by +26 meV when stretched, so dE/d ln V is 1.38 eV and dE/dP is −11.7 meV per GPa.", "The least direct gap changes by −32 meV when squeezed and by +25 meV when stretched, so its dE/d ln V is 1.42 eV and its dE/dP is −12.1 meV per GPa."]}, "run_times": {"this_property": ["r²SCAN relaxation in a fixed cell, 7 runs (44 atoms, 64 k-points): from 37 s (3 steps) to 83 s (6 steps) on 16 vCPUs (AMD EPYC), summing to 6.9 min.", "r²SCAN single point with band energies, 3 runs (44 atoms, 40 k-points, bands at 29 k-points): 22 to 24 s each on 16 vCPUs (AMD EPYC), summing to 68 s.", "Together these used 2.1 vCPU-hours."]}}